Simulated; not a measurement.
{"series": "Responses to fields and strains: AlN with 24 Sc on cation sites, in a cell of 48 formula units, as a film", "what_changes": "the strain", "about": "These values are gathered from the members' own records, and the series may have further members that aren't given here. A pair of members is compared in the methods that have both. The methods disagree on it if two put it in opposite orders, each by more than any stated margin, and it's otherwise too close to tell if one is within that margin. Signs are counted likewise. A percentage is null where the mean size is within the margin. Agreement between methods doesn't show that they're right.", "quantities": [{"quantity": "the wurtzite phase's static permittivity along c", "methods_and_checks": ["DFT, for one domain at 0 K, from structures that the learned potential PET-MAD proposed. Each functional has its own relaxations. Against measurements, the static permittivity of stress-free cells in r²SCAN+rVV10 had errors of −35 to +15% (9 values) in AlN and its alloys."], "members": [{"member": "-3%", "r²SCAN+rVV10": 13.45, "r²SCAN": 13.19}, {"member": "-2%", "r²SCAN+rVV10": 14.43, "r²SCAN": 14.06}, {"member": "-1%", "r²SCAN+rVV10": 15.85, "r²SCAN": 15.24}, {"member": "0%", "r²SCAN+rVV10": 18.17, "r²SCAN": 17.02}, {"member": "1%", "r²SCAN+rVV10": 21.55, "r²SCAN": 19.92}, {"member": "2%", "r²SCAN+rVV10": 24.7, "r²SCAN": 23.27}, {"member": "3%", "note": "No value in r²SCAN+rVV10. It had 2 of its 24 columns turn over."}], "agreement": {"margin": 0.05, "r²SCAN against r²SCAN+rVV10": {"on_each_member's_sign": {"agree": 6, "disagree": 0}, "on_each_pair's_order": {"agree": 15, "disagree": 0}, "mean_difference": -0.908, "mean_absolute_difference_as_percent_of_the_mean_size": 5.0, "mean_absolute_difference_in_changes_between_members_as_percent_of_their_mean_size": 13.2}}}, {"quantity": "the wurtzite phase's e33, in C/m²", "methods_and_checks": ["DFT, for one domain at 0 K, from structures that the learned potential PET-MAD proposed. Each functional has its own relaxations. Against measurements, the constants e of stress-free cells in r²SCAN+rVV10 had errors of −13 to +24% (14 values) in AlN and its alloys."], "members": [{"member": "-3%", "r²SCAN+rVV10": 2.39, "r²SCAN": 2.16}, {"member": "-2%", "r²SCAN+rVV10": 2.84, "r²SCAN": 2.58}, {"member": "-1%", "r²SCAN+rVV10": 3.35, "r²SCAN": 3.05}, {"member": "0%", "r²SCAN+rVV10": 3.94, "r²SCAN": 3.6}, {"member": "1%", "r²SCAN+rVV10": 4.46, "r²SCAN": 4.17}, {"member": "2%", "r²SCAN+rVV10": 5.03, "r²SCAN": 4.61}, {"member": "3%", "note": "No value in r²SCAN+rVV10. It had 2 of its 24 columns turn over."}], "agreement": {"margin": 0.015, "r²SCAN against r²SCAN+rVV10": {"on_each_member's_sign": {"agree": 6, "disagree": 0}, "on_each_pair's_order": {"agree": 15, "disagree": 0}, "mean_difference": -0.307, "mean_absolute_difference_as_percent_of_the_mean_size": 8.4, "mean_absolute_difference_in_changes_between_members_as_percent_of_their_mean_size": 6.4}}}, {"quantity": "the wurtzite phase's d33 with its plane clamped, in pm/V", "methods_and_checks": ["DFT, for one domain at 0 K, from structures that the learned potential PET-MAD proposed. Each functional has its own relaxations. Against measurements, the constants d of stress-free cells in r²SCAN+rVV10 had errors of −22 to +28% (9 values) in AlN and its alloys."], "members": [{"member": "-3%", "r²SCAN+rVV10": 12.59, "r²SCAN": 10.66}, {"member": "-2%", "r²SCAN+rVV10": 17.39, "r²SCAN": 14.72}, {"member": "-1%", "r²SCAN+rVV10": 24.04, "r²SCAN": 20.35}, {"member": "0%", "r²SCAN+rVV10": 31.93, "r²SCAN": 27.74}, {"member": "1%", "r²SCAN+rVV10": 38.12, "r²SCAN": 35.22}, {"member": "2%", "r²SCAN+rVV10": 51.47, "r²SCAN": 41.43}, {"member": "3%", "note": "No value in r²SCAN+rVV10. It had 2 of its 24 columns turn over."}], "agreement": {"margin": 0.05, "r²SCAN against r²SCAN+rVV10": {"on_each_member's_sign": {"agree": 6, "disagree": 0}, "on_each_pair's_order": {"agree": 15, "disagree": 0}, "mean_difference": -4.24, "mean_absolute_difference_as_percent_of_the_mean_size": 14.5, "mean_absolute_difference_in_changes_between_members_as_percent_of_their_mean_size": 17.4}}}, {"quantity": "the wurtzite phase's thickness coupling kt², in %", "methods_and_checks": ["DFT, for one domain at 0 K, from structures that the learned potential PET-MAD proposed. Each functional has its own relaxations. Against measurements, the coupling of stress-free cells in r²SCAN+rVV10 had errors of −4 to +94% (7 values) in AlN and its alloys."], "members": [{"member": "-3%", "r²SCAN+rVV10": 20.2, "r²SCAN": 16.4}, {"member": "-2%", "r²SCAN+rVV10": 27.9, "r²SCAN": 23.4}, {"member": "-1%", "r²SCAN+rVV10": 36.5, "r²SCAN": 31.5}, {"member": "0%", "r²SCAN+rVV10": 43.9, "r²SCAN": 39.8}, {"member": "1%", "r²SCAN+rVV10": 47.1, "r²SCAN": 45.5}, {"member": "2%", "r²SCAN+rVV10": 54.2, "r²SCAN": 48.1}, {"member": "3%", "note": "No value in r²SCAN+rVV10. It had 2 of its 24 columns turn over."}], "agreement": {"margin": 0.15, "r²SCAN against r²SCAN+rVV10": {"on_each_member's_sign": {"agree": 6, "disagree": 0}, "on_each_pair's_order": {"agree": 15, "disagree": 0}, "mean_difference": -4.18, "mean_absolute_difference_as_percent_of_the_mean_size": 10.9, "mean_absolute_difference_in_changes_between_members_as_percent_of_their_mean_size": 11.3}}}, {"quantity": "the wurtzite phase's C33, in GPa", "methods_and_checks": ["DFT, for one domain at 0 K, from structures that the learned potential PET-MAD proposed. Each functional has its own relaxations. Against measurements, the stiffness of stress-free cells in r²SCAN+rVV10 had errors of −16 to +14% (19 values) in AlN and its alloys."], "members": [{"member": "-3%", "r²SCAN+rVV10": 190.0, "r²SCAN": 202.0}, {"member": "-2%", "r²SCAN+rVV10": 163.0, "r²SCAN": 175.0}, {"member": "-1%", "r²SCAN+rVV10": 140.0, "r²SCAN": 150.0}, {"member": "0%", "r²SCAN+rVV10": 124.0, "r²SCAN": 130.0}, {"member": "1%", "r²SCAN+rVV10": 117.0, "r²SCAN": 119.0}, {"member": "2%", "r²SCAN+rVV10": 98.0, "r²SCAN": 111.0}, {"member": "3%", "note": "No value in r²SCAN+rVV10. It had 2 of its 24 columns turn over."}], "agreement": {"margin": 1.5, "r²SCAN against r²SCAN+rVV10": {"on_each_member's_sign": {"agree": 6, "disagree": 0}, "on_each_pair's_order": {"agree": 15, "disagree": 0}, "mean_difference": 9.17, "mean_absolute_difference_as_percent_of_the_mean_size": 6.6, "mean_absolute_difference_in_changes_between_members_as_percent_of_their_mean_size": 12.2}}}]}